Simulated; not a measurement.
{"formula": "CaGe5Br12", "space_group": "C2/m", "property": "band gap", "method": {"name": "HSE06, without phonons or spin–orbit coupling, but for the values that name the coupling", "program": "dft", "known_error": "In our tests on 31 oxides and halides of Zn, Cd, Ga, In, Ge, Sn or Sb, HSE06's gap was nearly always narrower than the measured one, by 0.55 eV on average."}, "notes": ["Whether the gap is direct is left open, since the calculated cell is nearly 3 copies of a smaller one, whose bands it folds together."], "values": {"band_gap_eV": 3.03, "gap_type": null, "least_direct_gap_eV": null, "band_gap_with_spin_orbit_eV": 3.0}, "structure": {"cell": {"a": 6.983, "b": 12.095, "c": 12.841, "beta": 100.44}, "sites": [["Ca", "2a", 0, 0, 0], ["Ge", "2d", 0, 0.5, 0.5], ["Ge", "4g", 0, 0.3333, 0], ["Ge", "4h", 0, 0.1669, 0.5], ["Br", "4i", 0.1248, 0, 0.3734], ["Br", "4i", 0.2982, 0, 0.8725], ["Br", "8j", 0.1246, 0.3332, 0.3742], ["Br", "8j", 0.2128, 0.1704, 0.1274]], "relaxed_in": "r²SCAN+rVV10", "starting_structure": "a calculated one from the Alexandria database"}, "ground_state": {"method": "r²SCAN+rVV10", "program": "dft", "energy_above_hull_meV_per_atom": 14, "band_gap_eV": 2.51, "magnetic_order": "none"}, "notes_on_the_results": {"notes": ["The gap with spin–orbit coupling is HSE06's, less the 0.03 eV that the coupling takes from the gap in r²SCAN on this structure."]}, "run_times": {"this_property": ["HSE06 single point with band energies (18 atoms, 24 k-points, bands at 5 k-points): 32 s on 32 vCPUs (Intel Xeon).", "r²SCAN single point (18 atoms, 24 k-points): 7 s on 4 vCPUs (AMD EPYC).", "r²SCAN single point (18 atoms, 75 k-points): 9 s on 16 vCPUs (Intel Xeon).", "r²SCAN single point with band energies, 2 runs (18 atoms, 24 k-points): 7 s (bands at 56 k-points) and 17 s (bands at 47 k-points) on 16 vCPUs.", "r²SCAN+SOC single point with band energies (18 atoms, 24 k-points, with a search for the band edges over many further k-points): 13 s on 16 vCPUs (AMD EPYC).", "Together these used 30 vCPU-minutes.", "Of these, the runs added for a study of the band edges with spin–orbit coupling (methods run: r²SCAN, r²SCAN+SOC) used 13 vCPU-minutes.", "A calculation may also rest on runs that weren't added for it."]}}